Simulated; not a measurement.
{"material": "ScPd", "structure_type": "space group Pm-3m", "space_group": "Pm-3m (221)", "method": "Plane-wave PAW DFT, on a perfect, fully ordered crystal. r²SCAN, PBEsol and RPBE each relaxed it at 0 K within its space group, and searched its primitive cell for a lower electronic or magnetic state. Each keeps its own lattice. The main method is r²SCAN, whose lattice and moments any further method takes, with no such search. Spin–orbit coupling is left out unless it's named. The linearised Boltzmann equation was solved with harmonic phonons and their couplings from density-functional perturbation theory. It leaves out thermal expansion, anharmonicity, defects, and scattering by other electrons or by spins. A mean resistivity is that of the mean conductivity. A mean free path is the Fermi surface's ρλ over the resistivity, unless it's weighted by the current.", "lab_check": "This method missed its lab check. At room temperature the main method differed from the measured phonon-limited resistivities of 10 compounds by a factor of 1.6 on average (7 too low). Studies of one compound can differ by 70%. It differed from 16 less certain values, most of which include defects' resistance, by a factor of 1.9 on average (15 too low).", "conventional_cell_by_method": {"r²SCAN": {"a_A": 3.294}, "PBEsol": {"a_A": 3.2666}, "RPBE": {"a_A": 3.3479}}, "primitive_cell_in_r²SCAN": {"vectors_A": [[3.294, 0.0, 0.0], [0.0, 3.294, 0.0], [0.0, 0.0, 3.294]], "fractional_sites": [["Sc", 0.0, 0.0, 0.0], ["Pd", 0.5, 0.5, 0.5]]}, "doubts": ["Some of these results are doubtful; see the notes after them."], "by_method": {"r²SCAN": {"resistivity_uohm_cm": {"295 K": 10.2, "373 K": 13.1, "673 K": 23.6}, "at_295_K": {"mean_free_path_nm": 7.65, "current_weighted_mean_free_path_nm": 8.04}, "on_the_0_K_Fermi_surface": {"electron_phonon_coupling": 0.336, "transport_coupling": 0.439, "log_mean_phonon_meV": 11.2, "squared_plasma_energy_eV2": 46.1}}, "PBEsol": {"resistivity_uohm_cm": {"295 K": 11.6, "373 K": 14.7, "673 K": 25.6}, "at_295_K": {"mean_free_path_nm": 6.55, "current_weighted_mean_free_path_nm": 7.08}, "on_the_0_K_Fermi_surface": {"electron_phonon_coupling": 0.402, "transport_coupling": 0.49, "log_mean_phonon_meV": 10.8, "squared_plasma_energy_eV2": 44.1}}, "RPBE": {"resistivity_uohm_cm": {"295 K": 10.4, "373 K": 13.3, "673 K": 24.3}, "at_295_K": {"mean_free_path_nm": 7.78, "current_weighted_mean_free_path_nm": 8.1}, "on_the_0_K_Fermi_surface": {"electron_phonon_coupling": 0.305, "transport_coupling": 0.383, "log_mean_phonon_meV": 11.1, "squared_plasma_energy_eV2": 40.2}}, "r²SCAN with spin–orbit coupling": {"resistivity_uohm_cm": {"295 K": 10.6, "373 K": 13.5, "673 K": 24.3}, "at_295_K": {"mean_free_path_nm": 7.51, "current_weighted_mean_free_path_nm": 7.87}, "on_the_0_K_Fermi_surface": {"electron_phonon_coupling": 0.339, "transport_coupling": 0.444, "log_mean_phonon_meV": 11.2, "squared_plasma_energy_eV2": 45.3}}}, "mean_resistivity_at_295_K": {"range_across_methods_as_percent_of_their_mean": 13.0, "over_copper's_in_the_same_functional": {"r²SCAN": 6.18, "PBEsol": 7.15, "RPBE": 5.59, "r²SCAN with spin–orbit coupling": 6.37}}, "convergence_in_r²SCAN_at_295_K": {"meshes": {"electrons": [16, 16, 16], "phonons": [4, 4, 4], "scattering": [16, 16, 16]}, "compared_with": {"electrons": [24, 24, 24], "phonons": [6, 6, 6], "scattering": [24, 24, 24]}, "largest_change_of_the_resistivity_along_an_axis_percent": 2.1}, "notes_on_the_results": {"doubts": ["In RPBE the program warned that its phonons hadn't converged with their meshes."]}, "run_times": ["r²SCAN relaxation of the crystal, with a search for lower electronic states, in the DFT code (2 atoms): 17 s on 32 vCPUs (AMD EPYC).", "PBEsol relaxation of the crystal, with a search for lower electronic states, in the DFT code (2 atoms): 10 s on 32 vCPUs (AMD EPYC).", "RPBE relaxation of the crystal, with a search for lower electronic states, in the DFT code (2 atoms): 12 s on 32 vCPUs (AMD EPYC).", "r²SCAN phonons and phonon-limited resistivity, in the DFT code, 2 runs (2 atoms): 92 to 166 s each on 32 vCPUs (AMD EPYC, AMD EPYC 9755).", "PBEsol phonons and phonon-limited resistivity, in the DFT code, 2 runs (2 atoms): 181 to 222 s each on 32 vCPUs (AMD EPYC 9755, Intel Xeon).", "RPBE phonons and phonon-limited resistivity, in the DFT code, 2 runs (2 atoms): 83 to 85 s each on 32 vCPUs (Intel Xeon).", "r²SCAN with spin–orbit coupling phonons and phonon-limited resistivity, in the DFT code, 2 runs (2 atoms): 666 to 681 s each on 32 vCPUs (AMD EPYC 9755).", "r²SCAN phonons and phonon-limited resistivity, in the DFT code (2 atoms): 55 s on one H100."]}